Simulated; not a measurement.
{"formula": "CuBr", "space_group": "F-43m", "property": "an insulator's quasiparticle gap, as photoemission measures it", "method": {"name": "G₀W₀, starting from the crystal as relaxed in r²SCAN", "program": "dft", "settings": {"start": "HSE06"}, "as_run": ["G₀W₀ from HSE06, by the DFT code, on the structure that r²SCAN relaxed in the DFT code, with the screening's full dependence on frequency and without spin–orbit coupling or phonons."], "by_quantity": ["band gap, least direct gap: G₀W₀ from HSE06"], "in_general": "One step of many-body perturbation theory corrects a starting functional's band edges for screened exchange and correlation. Excitons, phonons and spin–orbit coupling, which usually lower absorption edges, are left out. Started from r²SCAN it averaged 0.1 eV above 24 simple solids' measured gaps, and started from HSE06 0.3, scattering by 0.2. Those tests extrapolated the basis, where this calculation takes the DFT code's correction for it, and their errors needn't hold where compact d or f levels form a band edge. The DFT code calculates the quasiparticle levels. Our own scripts extrapolate them in k-points, apply the DFT code's correction for the incomplete basis, interpolate the corrections onto the crystal's denser bands, and for heavy atoms may estimate spin–orbit coupling from its effect in r²SCAN."}, "notes": ["G₀W₀ from HSE06, by the DFT code, on the structure that r²SCAN relaxed in the DFT code, with the screening's full dependence on frequency and without spin–orbit coupling or phonons."], "caution": "Some of these results are doubtful; see the notes after them.", "structure": {"cell": {"a": 5.656}, "sites": [["Cu", "4a", 0, 0, 0], ["Br", "4c", 0.25, 0.25, 0.25]], "relaxed_in": "r²SCAN", "starting_structure": "a measured one from the Crystallography Open Database"}, "values": {"band_gap_by_G₀W₀_from_HSE06_in_eV": 3.11, "least_direct_gap_by_G₀W₀_from_HSE06_in_eV": 3.11, "excess_of_the_least_direct_gap_over_the_band_gap_by_G₀W₀_from_HSE06_in_eV": 0}, "notes_on_the_results": {"notes": ["Band gap by G₀W₀: 3.11 eV, direct, at Γ.", "In HSE06, G₀W₀'s two edge states lie 2.20 eV apart. With bare exact exchange in place of HSE06's exchange and correlation they would lie 11.1 eV apart, so screening takes back 8.0 eV. The quasiparticles' weights Z are 0.77 at the top and 0.84 at the bottom.", "Convergence: 343 k-points, with the screening and the empty bands cut off at 100 eV, give an unconverged 2.38 eV between the final edge states. Extrapolating the mesh, from 125 and 343 points, changes that by 0.00 eV. The DFT code's own correction for the incomplete basis, taken from two further runs on that finer mesh, one without it and one with it and with the program's own choice of bands and screening cutoff, changes those states' separation by +0.73 eV. The numerical error is about ±0.29 eV, mostly from the basis. That error's share from the basis isn't measured for this crystal, but is taken as 40% of the correction, and at least 0.25 eV.", "The compact d levels of Cu converge very slowly with the basis in GW, so where they form a band edge, the gap rests on the DFT code's correction for that basis, and may be off by a few tenths of an eV. Spin–orbit coupling narrows r²SCAN's gap by 0.03 eV."], "on_the_method": {"caveats": ["The compact d levels of Cu converge very slowly with the basis in GW, so where they form a band edge, the gap rests on the DFT code's correction for that basis, and may be off by a few tenths of an eV.", "The numerical error is about ±0.29 eV, mostly from the basis. That error's share from the basis isn't measured for this crystal, but is taken as 40% of the correction, and at least 0.25 eV."], "uncertainty_of_the_calculation": {"band gap": "0.29 eV"}}}, "run_times": {"this_calculation": ["G₀W₀@HSE06 quasiparticle energies with their ground state, 2 runs (2 atoms, 116 bands, 100 eV screening cutoff): 2.1 min (7×7×7 k-mesh) and 2.5 min (5×5×5 k-mesh) on 4 vCPUs (Intel Xeon).", "G₀W₀@HSE06 quasiparticle energies without the basis correction, with their ground state (2 atoms, 7×7×7 k-mesh, 116 bands, 100 eV screening cutoff): 49 s on 4 vCPUs (Intel Xeon).", "G₀W₀@HSE06 quasiparticle energies with the basis correction, with their ground state (2 atoms, 7×7×7 k-mesh, 82 bands, 100 eV screening cutoff): 67 s on 4 vCPUs (Intel Xeon).", "r²SCAN single point with band energies, 2 runs (2 atoms, 8×8×8 k-mesh): 4 s (bands at 1 k-point) and 7 s (bands at 28 k-points) on 4 vCPUs (Intel Xeon).", "r²SCAN+SOC single point with band energies (2 atoms, 7×7×7 k-mesh, with a search for the band edges over many further k-points): 20 s on 4 vCPUs (Intel Xeon).", "Together these used 28 vCPU-minutes."]}}